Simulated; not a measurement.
{"formula": "BaTeSe3", "space_group": "P2_1/m", "property": "spin–orbit splittings at the band edges", "method": {"name": "r²SCAN with spin–orbit coupling", "program": "dft", "known_error": "In our tests on 11 semiconductors with no atom heavier than tellurium, r²SCAN's split-off energies were typically 5% under the measured ones (in Carrier and Wei, arXiv:cond-mat/0403409), while its gaps are usually too narrow, and its spin splittings have had only one test against measurement (Sakano et al., arXiv:1205.3005)."}, "notes": ["The bands, and so the gap, were made self-consistent with spin–orbit coupling, with no atom moved.", "The crystal has an inversion, which with time reversal keeps every level twofold, so no band's spins are split.", "Coordinates of k are in the reciprocal axes of the conventional cell.", "The remaining notes are on the crystal's structure and ground state.", "Without spin–orbit coupling, a narrow gap in r²SCAN+rVV10 of a compound of Sb, Te, Hg or Tl can be too wide as well as too narrow."], "caution": "The crystal's structure or ground state is in some doubt; see the notes after the results.", "structure": {"cell": {"a": 6.071, "b": 7.195, "c": 7.576, "beta": 107.85}, "sites": [["Ba", "2e", 0.1831, 0.25, 0.2928], ["Te", "2e", 0.4667, 0.25, 0.8763], ["Se", "2e", 0.8636, 0.25, 0.8421], ["Se", "4f", 0.3055, 0.5242, 0.6727]], "relaxed_in": "r²SCAN+rVV10", "starting_structure": "a calculated one from the Alexandria database"}, "values": {"r²SCAN_gap_without_the_coupling_eV": 0.98, "r²SCAN_gap_with_the_coupling_eV": 0.97, "valence_top_at": "zone-boundary point k = (0.5, 0, 0)", "conduction_bottom_at": "zone-boundary point k = (0.5, 0, 0)", "valence_spin_splitting_meV": 0, "valence_spin_splitting_coefficient_α_eV_Å": 0, "conduction_spin_splitting_meV": 0, "conduction_spin_splitting_coefficient_α_eV_Å": 0}, "ground_state": {"method": "r²SCAN+rVV10", "program": "dft", "energy_above_hull_meV_per_atom": 35, "magnetic_order": "none"}, "notes_on_the_results": {"notes": ["Without the coupling, neither edge is a threefold level that lies clear of the other bands, so no split-off energy is given.", "The remaining notes are on the crystal's structure and ground state.", "The crystal lies 35 meV per atom above another structure of this formula, one built by analogy with a form of BaTeS₃, in space group Pnma."]}, "run_times": {"this_property": ["r²SCAN single point, 2 runs (10 atoms): 8 s (30 k-points) and 19 s (120 k-points) on 4 vCPUs (AMD EPYC).", "r²SCAN single point with band energies (10 atoms, 30 k-points, bands at 75 k-points): 10 s on 16 vCPUs (AMD EPYC).", "r²SCAN single point with band energies (10 atoms, 30 k-points, bands at 31 k-points): 19 s on 4 vCPUs (AMD EPYC).", "r²SCAN+SOC single point with band energies (10 atoms, 30 k-points, with a search for the band edges over many further k-points): 27 s on 16 vCPUs (AMD EPYC).", "Together these used 13 vCPU-minutes."]}}